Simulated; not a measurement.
{"material": "amorphous SiO₂/largely crystalline HfO₂ with an oxide layer of 75% Nb and 25% Ge", "family": "dipole layers between amorphous silica and largely crystalline hafnia", "design": {"dopant": "Ge", "codopant": "Nb", "share": 75}, "added_cations_1e14_per_cm2": {"Ge": 1.81, "Nb": 5.44}, "method": "Learned potentials made this structure. NEP89 quenched the two films, and PET-MAD relaxed them, and then, with every mass set to 25 u, melted the middle of the stack at 5000 K, held it at 3200 K for 4.5 ps, cooled it to 1400 K in 9 ps and then to 100 K, and relaxed it. r²SCAN at 500 eV (PAW, Γ point, dipole correction) then relaxed it for up to 12 steps, towards 0.12 eV/Å. Atoms tagged 0 stayed where the potentials put them, and those tagged 2 moved as one body. The undoped stacks' and crystalline oxides' values were calculated beforehand in the DFT code, with the same PAW files. A threshold shift is the vacuum step of a blank, which is the same stack with a layer of HfO₂, less this stack's.", "check_against_measurements": "This method missed its check: for six elements, differences between mean shifts were 0.32 V off, where 0.25 was allowed and predicting no change gives 0.44. That supports a large change's direction, and not its size. The other quantities are unchecked. No measured shift was compared for Ge. No measured shift was compared for Nb.", "limits": "There is no silicon channel, gate metal or fixed charge, and the layer was put at the interface by hand. The potentials have no explicit long-range electrostatics. PET-MAD's energies favour large dipoles more than r²SCAN's do, so it probably exaggerates differences between layers. The slab's free faces can set its gap. The melt's height is fixed by an assumed volume for each oxide, which the added thickness mostly repeats.", "note": "This is one small glass. Its step scatters from glass to glass by 0.6 to 1.2 V, depending on the layer, so only the mean of many is a prediction. A state's shares are as the DFT code divides it among the atoms, and another division would give other shares.", "zero_of_the_shifts": "The blank only adds HfO₂ to HfO₂, which should shift nothing, yet its vacuum step lies 0.26 ± 0.05 V from that of the stack with no layer, for an unknown cause. So the zero of these shifts is unsure by about that much, and those from the blank were mostly more negative than the measured ones. This layer's mean shift is negative from the blank and positive from the stack with no layer, so the calculation doesn't show which way it moves a threshold.", "threshold_shift_of_all_cells_V": {"mean": -0.16, "standard_error": 0.061, "cells": 126, "mean_from_the_stack_with_no_layer": 0.1}, "r2SCAN": {"vacuum_step_hafnia_less_silica_eV": -0.732, "slab_gap_eV": 2.74, "highest_filled_state_shares": {"O": 0.94, "Si": 0.0, "Hf": 0.06, "Nb": 0.0, "Ge": 0.0}, "lowest_empty_state_shares": {"O": 0.33, "Si": 0.02, "Hf": 0.0, "Nb": 0.64, "Ge": 0.0}, "threshold_shift_V": -0.359, "largest_force_left_eV_per_angstrom": 0.169, "dopants": {"Ge": {"effective_coordination_number": 4.33, "oxygen_bond_angstrom": 1.788, "share_of_its_oxygens_on_Si": 0.12, "share_of_its_oxygens_on_Hf": 0.5}, "Nb": {"effective_coordination_number": 4.41, "oxygen_bond_angstrom": 1.9, "share_of_its_oxygens_on_Si": 0.32, "share_of_its_oxygens_on_Hf": 0.48}}, "Si_O_Si_bridges": 40, "oxygens_on_one_Si": 16, "O_O_bonds": 0}, "structure_from_the_learned_potentials": {"cell_angstrom": [10.5, 10.5, 30.0], "elements": "O O O Si O O Si Si O O O O O O Si O O Si Si O O O Si O O Si Si Si Si O O O Si Si O O O O O O O O O Si O Si O O O O O O Si Si Si O Si O Si O Si O O Si O Si Si O O O O O O O Hf Hf O O O Hf O O O Hf O Hf Hf O O O O Hf O Hf O O Hf O Hf O Hf O O Hf O Hf O O O O O O Hf O O O O Hf Hf Hf O O O O O Hf O Hf O O O Hf Hf Hf O O Hf O Hf O O O O O Nb O O Nb O O O Nb O Ge Ge O Nb O O O O O Nb O O O O Nb O O O", "tags": "010101000100110001111001111100000010100001110011001100111000000011110011212111122111122221111111211112222122122221112211222111121211211221221121111111111111111111111111111", "positions_angstrom": [[1.491, 1.993, 8.941], [2.408, 4.172, 10.396], [9.067, 2.102, 5.435], [6.774, 7.149, 16.295], [9.126, 8.83, 7.592], [2.62, 9.164, 17.801], [10.117, 4.784, 8.316], [3.852, 3.66, 6.604], [1.049, 8.034, 7.659], [5.049, 8.641, 10.221], [8.272, 7.332, 5.592], [5.706, 0.946, 8.162], [7.14, 2.234, 9.81], [0.156, 10.29, 8.73], [5.2, 6.271, 7.218], [8.322, 10.027, 5.397], [3.523, 3.583, 8.164], [0.833, 0.721, 9.822], [10.133, 2.217, 12.229], [10.275, 1.391, 10.859], [3.212, 4.925, 13.421], [2.605, 4.09, 5.692], [10.39, 8.672, 8.595], [1.708, 10.154, 10.744], [8.321, 5.857, 11.189], [6.265, 9.273, 11.079], [8.798, 5.943, 14.72], [9.556, 4.926, 11.305], [1.323, 4.971, 6.066], [8.034, 4.657, 5.789], [4.728, 7.453, 6.212], [4.507, 6.543, 8.666], [7.152, 0.854, 8.913], [3.943, 8.838, 6.508], [9.212, 3.521, 12.028], [4.949, 4.838, 6.514], [10.191, 4.605, 9.869], [9.481, 3.463, 7.612], [6.614, 1.457, 5.716], [8.233, 0.871, 7.694], [0.058, 4.29, 5.326], [7.146, 10.172, 10.026], [1.18, 2.775, 12.586], [3.922, 7.923, 9.344], [1.112, 4.947, 7.694], [1.286, 8.006, 6.047], [7.156, 8.082, 11.648], [6.686, 8.172, 14.988], [4.82, 10.1, 6.082], [6.773, 6.34, 7.48], [5.628, 9.966, 12.449], [0.074, 8.104, 10.112], [9.26, 3.594, 5.995], [5.319, 1.043, 6.572], [2.813, 2.898, 9.408], [9.891, 9.46, 13.916], [9.616, 0.353, 14.668], [9.29, 6.03, 7.677], [9.034, 8.709, 5.968], [0.013, 8.662, 5.318], [8.076, 6.075, 6.596], [2.578, 8.879, 5.658], [1.52, 6.485, 5.569], [8.101, 0.973, 6.071], [8.354, 6.675, 16.153], [0.306, 8.145, 13.974], [1.417, 8.545, 11.005], [1.225, 8.193, 12.585], [3.565, 8.89, 8.087], [4.25, 2.17, 6.176], [0.297, 0.684, 15.698], [3.909, 9.034, 15.32], [6.934, 5.464, 23.975], [5.666, 4.793, 11.166], [4.221, 5.702, 24.075], [4.224, 5.84, 20.263], [1.754, 3.664, 15.627], [3.623, 0.92, 20.42], [3.129, 1.033, 16.476], [4.338, 1.799, 24.114], [8.245, 0.35, 24.117], [8.177, 0.338, 15.338], [7.268, 4.077, 20.78], [9.398, 4.617, 17.288], [5.77, 2.487, 18.906], [7.003, 7.392, 23.289], [1.439, 3.658, 22.506], [5.3, 7.414, 24.508], [0.019, 3.582, 24.094], [6.153, 6.546, 20.02], [4.227, 3.781, 20.996], [1.431, 1.952, 16.62], [0.06, 7.323, 20.677], [9.853, 9.106, 19.972], [4.3, 8.121, 20.043], [1.653, 3.792, 20.409], [9.596, 9.172, 23.91], [2.468, 6.253, 21.181], [6.206, 8.653, 19.379], [8.17, 8.015, 19.655], [7.431, 1.498, 19.739], [8.062, 8.15, 24.682], [8.348, 6.275, 22.144], [9.212, 5.201, 23.669], [5.729, 2.048, 22.682], [0.206, 2.463, 19.61], [2.752, 2.208, 23.033], [4.932, 5.489, 22.26], [7.64, 5.04, 18.196], [2.367, 5.114, 23.512], [3.016, 0.091, 24.274], [8.521, 9.105, 22.2], [6.423, 3.97, 22.527], [0.445, 5.452, 12.09], [3.255, 9.49, 21.954], [0.387, 1.915, 21.836], [10.295, 6.861, 24.155], [4.211, 9.028, 23.744], [6.631, 6.251, 12.183], [3.829, 2.722, 19.495], [4.669, 3.749, 24.589], [5.529, 0.109, 24.235], [8.056, 3.389, 23.573], [7.466, 0.356, 18.083], [4.262, 4.63, 18.591], [8.046, 5.846, 20.139], [5.614, 0.249, 15.881], [9.423, 1.894, 23.451], [2.382, 6.704, 18.763], [0.244, 0.444, 24.062], [0.101, 8.595, 18.198], [5.933, 4.131, 17.409], [6.865, 0.209, 22.609], [0.932, 5.744, 19.837], [1.309, 9.97, 20.395], [2.915, 7.442, 23.97], [1.725, 0.312, 22.541], [0.252, 5.967, 17.785], [1.331, 6.919, 22.763], [5.836, 8.863, 22.341], [8.182, 1.561, 21.744], [0.121, 5.189, 22.106], [0.873, 8.888, 22.878], [4.734, 10.073, 18.462], [5.271, 8.861, 14.022], [7.205, 2.754, 16.616], [2.652, 7.688, 10.351], [3.181, 9.687, 19.904], [3.956, 2.205, 10.333], [7.485, 5.667, 13.832], [5.836, 5.845, 16.252], [1.502, 7.678, 17.304], [2.793, 6.282, 16.229], [4.124, 10.147, 16.766], [7.078, 0.996, 16.507], [5.924, 2.334, 12.52], [3.225, 4.761, 15.393], [6.547, 10.454, 20.493], [6.386, 8.076, 17.529], [1.049, 8.052, 15.422], [9.742, 4.412, 19.604], [9.504, 0.82, 19.639], [1.949, 4.402, 12.163], [10.217, 2.808, 17.612], [4.954, 7.315, 13.139], [9.588, 1.451, 13.481], [9.491, 4.611, 15.297], [5.706, 2.919, 10.936], [1.917, 2.019, 18.625], [4.49, 3.626, 16.056], [9.814, 6.874, 13.886]]}, "structure_after_r2SCAN": {"cell_angstrom": [10.5, 10.5, 30.0], "elements": "O O O Si O O Si Si O O O O O O Si O O Si Si O O O Si O O Si Si Si Si O O O Si Si O O O O O O O O O Si O Si O O O O O O Si Si Si O Si O Si O Si O O Si O Si Si O O O O O O O Hf Hf O O O Hf O O O Hf O Hf Hf O O O O Hf O Hf O O Hf O Hf O Hf O O Hf O Hf O O O O O O Hf O O O O Hf Hf Hf O O O O O Hf O Hf O O O Hf Hf Hf O O Hf O Hf O O O O O Nb O O Nb O O O Nb O Ge Ge O Nb O O O O O Nb O O O O Nb O O O", "tags": "010101000100110001111001111100000010100001110011001100111000000011110011212111122111122221111111211112222122122221112211222111121211211221221121111111111111111111111111111", "positions_angstrom": [[1.491, 1.993, 8.941], [2.35, 4.091, 10.471], [9.067, 2.102, 5.435], [6.602, 7.024, 16.042], [9.126, 8.83, 7.592], [2.69, 9.136, 17.537], [10.117, 4.784, 8.316], [3.852, 3.66, 6.604], [1.049, 8.034, 7.659], [5.166, 8.575, 10.123], [8.272, 7.332, 5.592], [5.706, 0.946, 8.162], [7.146, 2.215, 9.82], [0.166, 10.288, 8.709], [5.2, 6.271, 7.218], [8.322, 10.027, 5.397], [3.523, 3.583, 8.164], [0.799, 0.741, 9.81], [9.931, 2.249, 12.142], [10.198, 1.435, 10.78], [3.237, 4.843, 13.342], [2.605, 4.09, 5.692], [10.39, 8.672, 8.595], [1.659, 10.182, 10.756], [8.321, 5.972, 11.017], [6.292, 9.295, 11.027], [8.762, 5.963, 14.518], [9.506, 4.984, 11.247], [1.323, 4.971, 6.066], [8.034, 4.657, 5.789], [4.728, 7.453, 6.212], [4.507, 6.543, 8.666], [7.152, 0.854, 8.913], [3.943, 8.838, 6.508], [9.053, 3.575, 11.892], [4.949, 4.838, 6.514], [10.229, 4.629, 9.862], [9.481, 3.463, 7.612], [6.614, 1.457, 5.716], [8.233, 0.871, 7.694], [0.058, 4.29, 5.326], [7.206, 10.147, 9.981], [0.959, 2.762, 12.646], [3.953, 7.928, 9.325], [1.112, 4.947, 7.694], [1.286, 8.006, 6.047], [7.156, 8.168, 11.744], [6.582, 8.037, 14.747], [4.82, 10.1, 6.082], [6.773, 6.34, 7.48], [5.522, 10.034, 12.279], [0.083, 8.099, 10.098], [9.26, 3.594, 5.995], [5.319, 1.043, 6.572], [2.812, 2.887, 9.418], [10.104, 9.602, 13.644], [9.604, 0.401, 14.44], [9.29, 6.03, 7.677], [9.034, 8.709, 5.968], [0.013, 8.662, 5.318], [8.076, 6.075, 6.596], [2.578, 8.879, 5.658], [1.52, 6.485, 5.569], [8.101, 0.973, 6.071], [8.199, 6.568, 15.96], [0.295, 8.172, 13.812], [1.432, 8.557, 10.962], [1.29, 8.096, 12.502], [3.565, 8.89, 8.087], [4.25, 2.17, 6.176], [0.306, 1.035, 15.278], [3.836, 9.042, 15.03], [6.951, 5.529, 23.7], [5.685, 4.784, 11.043], [4.239, 5.766, 23.8], [4.235, 5.892, 19.952], [2.085, 3.853, 15.608], [3.629, 0.996, 20.26], [3.118, 1.01, 16.145], [4.356, 1.863, 23.84], [8.263, 0.414, 23.842], [8.317, 0.022, 15.303], [7.26, 4.135, 20.501], [9.442, 4.691, 17.065], [5.761, 2.438, 18.723], [7.021, 7.456, 23.014], [1.457, 3.722, 22.231], [5.318, 7.479, 24.233], [0.037, 3.646, 23.82], [6.168, 6.598, 19.775], [4.188, 3.866, 20.718], [1.534, 2.093, 16.342], [0.114, 7.398, 20.417], [9.914, 9.131, 19.64], [4.336, 8.204, 19.74], [1.67, 3.824, 20.107], [9.614, 9.236, 23.635], [2.494, 6.297, 20.923], [6.263, 8.737, 19.064], [8.201, 8.04, 19.332], [7.469, 1.464, 19.468], [8.08, 8.214, 24.407], [8.366, 6.339, 21.869], [9.229, 5.266, 23.394], [5.746, 2.112, 22.407], [0.238, 2.501, 19.318], [2.77, 2.272, 22.758], [4.949, 5.553, 21.985], [7.626, 4.986, 17.911], [2.385, 5.178, 23.237], [3.034, 0.155, 23.999], [8.538, 9.17, 21.925], [6.441, 4.034, 22.252], [0.365, 5.435, 12.124], [3.246, 9.501, 21.675], [0.392, 1.975, 21.547], [10.312, 6.926, 23.88], [4.229, 9.093, 23.47], [6.618, 6.271, 12.043], [3.805, 2.748, 19.269], [4.686, 3.813, 24.314], [5.547, 0.174, 23.96], [8.074, 3.453, 23.298], [7.37, -0.016, 17.96], [4.342, 4.598, 18.276], [8.033, 5.893, 19.878], [5.644, 0.098, 15.657], [9.44, 1.958, 23.177], [2.48, 6.619, 18.522], [0.261, 0.508, 23.787], [0.19, 8.615, 17.93], [6.01, 3.9, 17.226], [6.883, 0.273, 22.334], [0.949, 5.781, 19.61], [1.322, 10.061, 20.099], [2.932, 7.506, 23.696], [1.743, 0.376, 22.266], [0.296, 6.035, 17.547], [1.349, 6.983, 22.488], [5.854, 8.927, 22.067], [8.193, 1.626, 21.427], [0.142, 5.244, 21.803], [0.891, 8.952, 22.603], [4.697, 10.214, 18.22], [5.201, 8.827, 13.784], [7.35, 2.43, 16.644], [2.692, 7.745, 10.323], [3.22, 9.757, 19.668], [3.962, 2.173, 10.312], [7.481, 5.557, 13.625], [5.667, 5.695, 15.906], [1.608, 7.619, 17.059], [2.963, 6.421, 15.99], [4.078, 10.124, 16.518], [7.129, 0.694, 16.369], [5.928, 2.39, 12.52], [3.62, 4.876, 15.297], [6.52, 10.505, 20.269], [6.162, 7.917, 17.277], [1.026, 8.001, 15.237], [9.748, 4.479, 19.324], [9.495, 0.888, 19.271], [1.848, 4.339, 12.229], [10.323, 2.92, 17.338], [4.864, 7.274, 12.891], [9.175, 1.432, 13.263], [9.611, 4.706, 15.06], [5.698, 2.91, 10.917], [1.948, 2.002, 18.361], [4.693, 3.415, 15.802], [9.631, 7.054, 13.724]]}, "run_times": ["melt and quench of 2 cells with the learned potential PET-MAD, 64 runs (171 atoms): 3,231 to 6,951 s each on 4 vCPUs (AMD EPYC).", "r²SCAN relaxation, 127 runs (171 atoms): 97 to 907 s each on 16 vCPUs (AMD EPYC, Intel Xeon).", "HSE06 single point, 4 runs (171 atoms): 388 to 1,281 s each on 16 vCPUs (AMD EPYC, Intel Xeon)."]}